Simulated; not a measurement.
{"material": "amorphous Ga₀.₉Sc₀.₁O₀.₉₁N₀.₃₉ on 4H-SiC", "family": "amorphous insulators on GaN and silicon carbide", "design": {"channel": "4H-SiC", "host": "Ga", "guest": "Sc", "share": 0.1, "nitrogen": 0.3}, "what": "one periodic stack of amorphous Ga₀.₉Sc₀.₁O₀.₉₁N₀.₃₉ and 4H-SiC(0001), with two interfaces", "formula": "Ga46Sc5C120H24N23O54Si120", "method": "Quenched from the melt with the learned potential PET-MAD, and partly relaxed in r²SCAN with the channel's inner planes held. The barriers use this stack's line-up, HSE06 edges for the channel, and dielectric-dependent PBE0 edges for the vibrating glass. The channel is two mirrored halves, whose backs are capped with hydrogen and face each other across a gap.", "check_against_measurements": {"summary": "Barriers for holes were compared with 18 photoemission values from three groups, mostly of simple oxides on GaN. A change of insulator within one group's values was 0.63 eV off, against 1.03 eV for predicting no change, but among the metal oxides alone it was hardly better than predicting no change. Barriers for electrons failed the same check (1.6 eV off, no better than no change), and oxynitrides, the interface's own dipole and the other properties are unchecked.", "properties": {"barrier for holes": {"bar": "missed, with an error in a change of 0.63 eV, where 0.5 was allowed and predicting no change gives 1.03", "least_change_taken_as_resolved": "0.65 eV"}}, "failed": {"barrier for electrons": "an error in a change of 1.63 eV, against a bar of 0.50 and 1.60 for predicting no change"}}, "known_limit": "Against 12 measured cases on GaN and SiC, ten of this method's conduction edges were within about 0.8 eV, as often high as low. MgO's was about 3 eV too low, and that of an oxide of Al and Ti 1.5 eV too high. So a change in the barrier for electrons between insulators was no better than predicting none.", "caveats": ["By our own rule, a cell is partly crystallised if its cations' strongest Bragg peak is over half a perfect crystal's. Glassy ones have 0.15 to 0.4 of it, and some lie between.", "The hybrid's gaps of these glasses can miss those of real films by about 2 eV either way. Silica's is 9.9 eV against a measured 8.9 (Afanas'ev and Stesmans, 2000), and MgO's barriers on GaN are 2.3 eV for holes and 0.1 for electrons, against a measured 1.2 and 2.8 (Supardan and colleagues, 2019)."], "quench_ps": 13.8, "partly_crystallised": false, "strongest_bragg_peak_of_the_cations": 0.235, "barriers_ev": {"electrons": -1.081, "holes": 1.52}, "r2scan_gap_at_one_k_point_ev": 1.292, "largest_force_left_ev_angstrom": 0.039, "structure_from_learned_potential": {"lattice_angstrom": [[9.228, 5.328, 0.0], [-9.228, 5.328, 0.0], [0.0, 0.0, 45.533]], "sites_fractional": [["Si", 0.9949, 0.4943, 0.603], ["Si", 0.1651, 0.831, 0.601], ["Si", 0.992, 0.9961, 0.6018], ["Si", 0.1606, 0.3283, 0.6026], ["Si", 0.3305, 0.6639, 0.6024], ["Si", 0.3309, 0.1629, 0.6037], ["Si", 0.4931, 0.4962, 0.6025], ["Si", 0.6588, 0.8298, 0.6022], ["Si", 0.4959, 0.9984, 0.6021], ["Si", 0.6616, 0.3324, 0.6018], ["Si", 0.8282, 0.6635, 0.6037], ["Si", 0.8298, 0.1652, 0.6021], ["C", 0.1624, 0.6616, 0.5883], ["C", 0.3319, 0.9994, 0.588], ["C", 0.1631, 0.1616, 0.5891], ["C", 0.3291, 0.4967, 0.5881], ["C", 0.4957, 0.8322, 0.5882], ["C", 0.4952, 0.3309, 0.5886], ["C", 0.6614, 0.664, 0.5892], ["C", 0.8269, 0.9976, 0.5884], ["C", 0.6634, 0.1655, 0.5888], ["C", 0.8293, 0.4975, 0.5887], ["C", 0.9953, 0.8309, 0.5883], ["C", 0.9947, 0.3292, 0.588], ["Si", 0.1657, 0.6653, 0.5469], ["Si", 0.3332, 0.0002, 0.5467], ["Si", 0.1664, 0.1656, 0.5472], ["Si", 0.3326, 0.4995, 0.5469], ["Si", 0.499, 0.833, 0.5467], ["Si", 0.4989, 0.333, 0.5469], ["Si", 0.6657, 0.6661, 0.5472], ["Si", 0.8323, 0.9997, 0.5467], ["Si", 0.6663, 0.1667, 0.5468], ["Si", 0.833, 0.4999, 0.5471], ["Si", 0.999, 0.8328, 0.5469], ["Si", 0.9991, 0.3329, 0.5468], ["C", 0.1667, 0.5, 0.5328], ["C", 0.3333, 0.8333, 0.5328], ["C", 0.1667, 1.0, 0.5328], ["C", 0.3333, 0.3333, 0.5328], ["C", 0.5, 0.6667, 0.5328], ["C", 0.5, 0.1667, 0.5328], ["C", 0.6667, 0.5, 0.5328], ["C", 0.8333, 0.8333, 0.5328], ["C", 0.6667, 1.0, 0.5328], ["C", 0.8333, 0.3333, 0.5328], ["C", 0.0, 0.6667, 0.5328], ["C", 0.0, 0.1667, 0.5328], ["Si", 0.1667, 0.5, 0.4913], ["Si", 0.3333, 0.8333, 0.4913], ["Si", 0.1667, 1.0, 0.4913], ["Si", 0.3333, 0.3333, 0.4913], ["Si", 0.5, 0.6667, 0.4913], ["Si", 0.5, 0.1667, 0.4913], ["Si", 0.6667, 0.5, 0.4913], ["Si", 0.8333, 0.8333, 0.4913], ["Si", 0.6667, 1.0, 0.4913], ["Si", 0.8333, 0.3333, 0.4913], ["Si", 0.0, 0.6667, 0.4913], ["Si", 0.0, 0.1667, 0.4913], ["C", 0.1667, 0.6667, 0.4774], ["C", 0.3333, 0.0, 0.4774], ["C", 0.1667, 0.1667, 0.4774], ["C", 0.3333, 0.5, 0.4774], ["C", 0.5, 0.8333, 0.4774], ["C", 0.5, 0.3333, 0.4774], ["C", 0.6667, 0.6667, 0.4774], ["C", 0.8333, 0.0, 0.4774], ["C", 0.6667, 0.1667, 0.4774], ["C", 0.8333, 0.5, 0.4774], ["C", 0.0, 0.8333, 0.4774], ["C", 0.0, 0.3333, 0.4774], ["Si", 0.1667, 0.6667, 0.4359], ["Si", 0.3333, 0.0, 0.4359], ["Si", 0.1667, 0.1667, 0.4359], ["Si", 0.3333, 0.5, 0.4359], ["Si", 0.5, 0.8333, 0.4359], ["Si", 0.5, 0.3333, 0.4359], ["Si", 0.6667, 0.6667, 0.4359], ["Si", 0.8333, 0.0, 0.4359], ["Si", 0.6667, 0.1667, 0.4359], ["Si", 0.8333, 0.5, 0.4359], ["Si", 0.0, 0.8333, 0.4359], ["Si", 0.0, 0.3333, 0.4359], ["C", 1.0, 0.5, 0.4223], ["C", 0.1667, 0.8333, 0.4223], ["C", 0.0, 0.0, 0.4223], ["C", 0.1667, 0.3333, 0.4223], ["C", 0.3333, 0.6667, 0.4223], ["C", 0.3333, 0.1667, 0.4223], ["C", 0.5, 0.5, 0.4223], ["C", 0.6667, 0.8333, 0.4223], ["C", 0.5, 1.0, 0.4223], ["C", 0.6667, 0.3333, 0.4223], ["C", 0.8333, 0.6667, 0.4223], ["C", 0.8333, 0.1667, 0.4223], ["Si", 1.0, 0.5, 0.3807], ["Si", 0.1667, 0.8333, 0.3807], ["Si", 0.0, 0.0, 0.3807], ["Si", 0.1667, 0.3333, 0.3807], ["Si", 0.3333, 0.6667, 0.3807], ["Si", 0.3333, 0.1667, 0.3807], ["Si", 0.5, 0.5, 0.3807], ["Si", 0.6667, 0.8333, 0.3807], ["Si", 0.5, 1.0, 0.3807], ["Si", 0.6667, 0.3333, 0.3807], ["Si", 0.8333, 0.6667, 0.3807], ["Si", 0.8333, 0.1667, 0.3807], ["C", 0.1667, 0.6667, 0.3668], ["C", 0.3333, 0.0, 0.3668], ["C", 0.1667, 0.1667, 0.3668], ["C", 0.3333, 0.5, 0.3668], ["C", 0.5, 0.8333, 0.3668], ["C", 0.5, 0.3333, 0.3668], ["C", 0.6667, 0.6667, 0.3668], ["C", 0.8333, 0.0, 0.3668], ["C", 0.6667, 0.1667, 0.3668], ["C", 0.8333, 0.5, 0.3668], ["C", 0.0, 0.8333, 0.3668], ["C", 0.0, 0.3333, 0.3668], ["H", 0.1667, 0.6667, 0.3433], ["H", 0.3333, 0.0, 0.3433], ["H", 0.1667, 0.1667, 0.3433], ["H", 0.3333, 0.5, 0.3433], ["H", 0.5, 0.8333, 0.3433], ["H", 0.5, 0.3333, 0.3433], ["H", 0.6667, 0.6667, 0.3433], ["H", 0.8333, 0.0, 0.3433], ["H", 0.6667, 0.1667, 0.3433], ["H", 0.8333, 0.5, 0.3433], ["H", 0.0, 0.8333, 0.3433], ["H", 0.0, 0.3333, 0.3433], ["Si", 0.0127, 0.5079, 0.0006], ["Si", 0.1706, 0.8366, 0.0001], ["Si", 0.001, 0.0003, 0.0013], ["Si", 0.1727, 0.3387, 0.0005], ["Si", 0.341, 0.6723, 0.9991], ["Si", 0.3386, 0.1674, 0.9979], ["Si", 0.5064, 0.5045, 0.9997], ["Si", 0.6708, 0.839, 0.9992], ["Si", 0.5079, 0.0043, 0.9974], ["Si", 0.677, 0.3386, 0.9992], ["Si", 0.8373, 0.6752, 0.0029], ["Si", 0.8395, 0.1713, 0.9994], ["C", 0.1747, 0.6725, 0.0143], ["C", 0.3399, 0.0038, 0.0124], ["C", 0.1718, 0.1693, 0.013], ["C", 0.3387, 0.5038, 0.0138], ["C", 0.5053, 0.8384, 0.0132], ["C", 0.5059, 0.335, 0.012], ["C", 0.6692, 0.6719, 0.0143], ["C", 0.8364, 0.0041, 0.014], ["C", 0.6724, 0.1706, 0.0129], ["C", 0.8412, 0.5062, 0.0138], ["C", 0.0055, 0.8381, 0.0151], ["C", 0.005, 0.3372, 0.0137], ["Si", 0.1683, 0.6676, 0.0554], ["Si", 0.3349, 0.0009, 0.0545], ["Si", 0.168, 0.1672, 0.055], ["Si", 0.3341, 0.5009, 0.0551], ["Si", 0.5008, 0.8343, 0.0547], ["Si", 0.5007, 0.333, 0.0545], ["Si", 0.6664, 0.6677, 0.0555], ["Si", 0.8333, 0.0007, 0.0553], ["Si", 0.6673, 0.167, 0.0547], ["Si", 0.8346, 0.5006, 0.0554], ["Si", 0.0012, 0.8342, 0.056], ["Si", 0.0007, 0.3339, 0.0553], ["C", 0.1667, 0.5, 0.069], ["C", 0.3333, 0.8333, 0.069], ["C", 0.1667, 1.0, 0.069], ["C", 0.3333, 0.3333, 0.069], ["C", 0.5, 0.6667, 0.069], ["C", 0.5, 0.1667, 0.069], ["C", 0.6667, 0.5, 0.069], ["C", 0.8333, 0.8333, 0.069], ["C", 0.6667, 1.0, 0.069], ["C", 0.8333, 0.3333, 0.069], ["C", 0.0, 0.6667, 0.069], ["C", 0.0, 0.1667, 0.069], ["Si", 0.1667, 0.5, 0.1106], ["Si", 0.3333, 0.8333, 0.1106], ["Si", 0.1667, 1.0, 0.1106], ["Si", 0.3333, 0.3333, 0.1106], ["Si", 0.5, 0.6667, 0.1106], ["Si", 0.5, 0.1667, 0.1106], ["Si", 0.6667, 0.5, 0.1106], ["Si", 0.8333, 0.8333, 0.1106], ["Si", 0.6667, 1.0, 0.1106], ["Si", 0.8333, 0.3333, 0.1106], ["Si", 0.0, 0.6667, 0.1106], ["Si", 0.0, 0.1667, 0.1106], ["C", 0.1667, 0.6667, 0.1244], ["C", 0.3333, 0.0, 0.1244], ["C", 0.1667, 0.1667, 0.1244], ["C", 0.3333, 0.5, 0.1244], ["C", 0.5, 0.8333, 0.1244], ["C", 0.5, 0.3333, 0.1244], ["C", 0.6667, 0.6667, 0.1244], ["C", 0.8333, 0.0, 0.1244], ["C", 0.6667, 0.1667, 0.1244], ["C", 0.8333, 0.5, 0.1244], ["C", 0.0, 0.8333, 0.1244], ["C", 0.0, 0.3333, 0.1244], ["Si", 0.1667, 0.6667, 0.1659], ["Si", 0.3333, 0.0, 0.1659], ["Si", 0.1667, 0.1667, 0.1659], ["Si", 0.3333, 0.5, 0.1659], ["Si", 0.5, 0.8333, 0.1659], ["Si", 0.5, 0.3333, 0.1659], ["Si", 0.6667, 0.6667, 0.1659], ["Si", 0.8333, 0.0, 0.1659], ["Si", 0.6667, 0.1667, 0.1659], ["Si", 0.8333, 0.5, 0.1659], ["Si", 0.0, 0.8333, 0.1659], ["Si", 0.0, 0.3333, 0.1659], ["C", 1.0, 0.5, 0.1796], ["C", 0.1667, 0.8333, 0.1796], ["C", 0.0, 0.0, 0.1796], ["C", 0.1667, 0.3333, 0.1796], ["C", 0.3333, 0.6667, 0.1796], ["C", 0.3333, 0.1667, 0.1796], ["C", 0.5, 0.5, 0.1796], ["C", 0.6667, 0.8333, 0.1796], ["C", 0.5, 1.0, 0.1796], ["C", 0.6667, 0.3333, 0.1796], ["C", 0.8333, 0.6667, 0.1796], ["C", 0.8333, 0.1667, 0.1796], ["Si", 1.0, 0.5, 0.2212], ["Si", 0.1667, 0.8333, 0.2212], ["Si", 0.0, 0.0, 0.2212], ["Si", 0.1667, 0.3333, 0.2212], ["Si", 0.3333, 0.6667, 0.2212], ["Si", 0.3333, 0.1667, 0.2212], ["Si", 0.5, 0.5, 0.2212], ["Si", 0.6667, 0.8333, 0.2212], ["Si", 0.5, 1.0, 0.2212], ["Si", 0.6667, 0.3333, 0.2212], ["Si", 0.8333, 0.6667, 0.2212], ["Si", 0.8333, 0.1667, 0.2212], ["C", 0.1667, 0.6667, 0.235], ["C", 0.3333, 0.0, 0.235], ["C", 0.1667, 0.1667, 0.235], ["C", 0.3333, 0.5, 0.235], ["C", 0.5, 0.8333, 0.235], ["C", 0.5, 0.3333, 0.235], ["C", 0.6667, 0.6667, 0.235], ["C", 0.8333, 0.0, 0.235], ["C", 0.6667, 0.1667, 0.235], ["C", 0.8333, 0.5, 0.235], ["C", 0.0, 0.8333, 0.235], ["C", 0.0, 0.3333, 0.235], ["H", 0.1667, 0.6667, 0.2585], ["H", 0.3333, 0.0, 0.2585], ["H", 0.1667, 0.1667, 0.2585], ["H", 0.3333, 0.5, 0.2585], ["H", 0.5, 0.8333, 0.2585], ["H", 0.5, 0.3333, 0.2585], ["H", 0.6667, 0.6667, 0.2585], ["H", 0.8333, 0.0, 0.2585], ["H", 0.6667, 0.1667, 0.2585], ["H", 0.8333, 0.5, 0.2585], ["H", 0.0, 0.8333, 0.2585], ["H", 0.0, 0.3333, 0.2585], ["O", 0.8614, 0.8452, 0.7818], ["N", 0.4184, 0.1101, 0.8803], ["O", 0.1802, 0.5111, 0.6865], ["O", 0.8075, 0.0604, 0.7569], ["Ga", 0.3018, 0.9883, 0.6651], ["O", 0.6453, 0.1227, 0.7323], ["N", 0.9504, 0.1269, 0.8575], ["O", 0.6905, 0.2273, 0.7917], ["Ga", 0.3835, 0.9063, 0.8801], ["O", 0.5, 0.0041, 0.6389], ["N", 0.8375, 0.5277, 0.9112], ["O", 0.0982, 0.7804, 0.7938], ["O", 0.6852, 0.854, 0.9632], ["Sc", 0.6618, 0.9935, 0.9328], ["Ga", 0.4463, 0.475, 0.837], ["Ga", 0.9316, 0.7254, 0.7702], ["Ga", 0.6289, 0.0513, 0.7723], ["Ga", 0.0018, 0.8242, 0.6548], ["Ga", 0.7856, 0.0703, 0.7164], ["Ga", 0.2036, 0.3308, 0.8892], ["Ga", 0.023, 0.6508, 0.7234], ["N", 0.7693, 0.787, 0.8397], ["Ga", 0.4798, 0.8282, 0.6646], ["Sc", 0.6444, 0.1745, 0.668], ["Ga", 0.841, 0.5123, 0.6603], ["O", 0.6228, 0.5287, 0.6994], ["O", 0.1265, 0.9697, 0.6819], ["N", 0.8622, 0.5544, 0.7487], ["Ga", 0.5851, 0.3369, 0.7916], ["N", 0.8203, 0.8968, 0.7021], ["Ga", 0.0054, 0.3277, 0.6593], ["Sc", 0.638, 0.7393, 0.7966], ["N", 0.1076, 0.9741, 0.849], ["Ga", 0.5851, 0.2679, 0.8575], ["O", 0.4537, 0.1467, 0.6908], ["Ga", 0.168, 0.5095, 0.7722], ["O", 0.1622, 0.8281, 0.9646], ["O", 0.9786, 0.8391, 0.906], ["O", 0.5276, 0.0125, 0.9619], ["Ga", 0.1457, 0.1561, 0.9487], ["O", 0.5063, 0.5107, 0.9642], ["O", 0.9638, 0.9776, 0.6383], ["Ga", 0.3036, 0.6137, 0.7174], ["O", 0.4107, 0.9924, 0.7626], ["O", 0.5075, 0.4824, 0.7971], ["Ga", 0.0065, 0.3421, 0.9445], ["O", 0.5331, 0.3417, 0.9201], ["N", 0.1545, 0.3249, 0.6393], ["N", 0.5266, 0.3237, 0.7502], ["O", 0.7478, 0.3705, 0.6911], ["O", 0.4637, 0.2184, 0.8235], ["O", 0.3701, 0.479, 0.9071], ["O", 0.0422, 0.1144, 0.8024], ["Ga", 0.7024, 0.4485, 0.7255], ["Ga", 0.8449, 0.3595, 0.8144], ["N", 0.8298, 0.6637, 0.6413], ["Ga", 0.8743, 0.5507, 0.9509], ["O", 0.7734, 0.2847, 0.853], ["O", 0.7682, 0.4855, 0.811], ["O", 0.7269, 0.1853, 0.9097], ["Ga", 0.0027, 0.6852, 0.8938], ["Ga", 0.938, 0.9638, 0.8313], ["O", 0.8368, 0.6849, 0.9668], ["N", 0.1823, 0.1594, 0.9084], ["N", 0.0249, 0.517, 0.9616], ["O", 0.3194, 0.1578, 0.9609], ["Ga", 0.6195, 0.7786, 0.8697], ["Ga", 0.2554, 0.8097, 0.7687], ["O", 0.314, 0.3519, 0.6903], ["Sc", 0.4765, 0.3475, 0.6709], ["Ga", 0.0824, 0.2651, 0.8283], ["O", 0.655, 0.7019, 0.9046], ["Ga", 0.8079, 0.9663, 0.6613], ["N", 0.18, 0.6503, 0.7418], ["Ga", 0.7789, 0.6096, 0.8435], ["Ga", 0.0147, 0.9442, 0.7132], ["O", 0.6661, 0.0051, 0.6819], ["Ga", 0.4055, 0.7697, 0.8234], ["Ga", 0.5635, 0.5061, 0.8998], ["O", 0.0885, 0.1135, 0.7364], ["O", 0.5839, 0.8955, 0.7979], ["Ga", 0.8582, 0.202, 0.8807], ["N", 0.5979, 0.461, 0.861], ["O", 0.6574, 0.3329, 0.6386], ["O", 0.5913, 0.6571, 0.7513], ["O", 0.0047, 0.6613, 0.6844], ["N", 0.3152, 0.8513, 0.8427], ["N", 0.4816, 0.6649, 0.8405], ["N", 0.17, 0.8331, 0.6381], ["Ga", 0.2066, 0.7068, 0.9443], ["O", 0.8294, 0.1625, 0.6397], ["O", 0.2012, 0.7526, 0.905], ["Ga", 0.0151, 0.0117, 0.8872], ["O", 0.5473, 0.8919, 0.8914], ["O", 0.7098, 0.3615, 0.9634], ["O", 0.3479, 0.1625, 0.6399], ["O", 0.4808, 0.7052, 0.6976], ["O", 0.8496, 0.1787, 0.9629], ["O", 0.9965, 0.9933, 0.9651], ["Ga", 0.9588, 0.0396, 0.7676], ["Ga", 0.4484, 0.4578, 0.7556], ["N", 0.3378, 0.6664, 0.6403], ["N", 0.1716, 0.3379, 0.9616], ["Ga", 0.6485, 0.7081, 0.7115], ["O", 0.6497, 0.8373, 0.6387], ["O", 0.3256, 0.8376, 0.6845], ["N", 0.2615, 0.3179, 0.8488], ["O", 0.4773, 0.4836, 0.6391], ["O", 0.8477, 0.9997, 0.9118], ["O", 0.061, 0.8397, 0.7389], ["Ga", 0.3638, 0.1686, 0.9151], ["Ga", 0.3075, 0.4843, 0.6575], ["Sc", 0.8231, 0.8234, 0.9339], ["Ga", 0.4771, 0.1356, 0.7324], ["Ga", 0.7021, 0.3346, 0.9207], ["Ga", 0.2928, 0.1394, 0.8474], ["O", 0.0333, 0.3897, 0.8052], ["O", 0.9661, 0.2256, 0.6972], ["Ga", 0.3541, 0.5144, 0.9466], ["Ga", 0.1684, 0.6681, 0.6599], ["Ga", 0.155, 0.2921, 0.7154], ["N", 0.3438, 0.6718, 0.9612], ["Ga", 0.1315, 0.8169, 0.8344], ["N", 0.2632, 0.4405, 0.7455], ["N", 0.9898, 0.4857, 0.6416], ["O", 0.0354, 0.3377, 0.9034], ["O", 0.9711, 0.6562, 0.8535], ["O", 0.3013, 0.6795, 0.7906]]}, "structure_after_r2scan": {"lattice_angstrom": [[9.228, 5.328, 0.0], [-9.228, 5.328, 0.0], [0.0, 0.0, 45.533]], "sites_fractional": [["Si", 0.9939, 0.4929, 0.6027], ["Si", 0.1643, 0.8302, 0.6009], ["Si", 0.9909, 0.9948, 0.6017], ["Si", 0.1599, 0.3272, 0.6024], ["Si", 0.3298, 0.6629, 0.6022], ["Si", 0.33, 0.1617, 0.6034], ["Si", 0.4923, 0.4947, 0.6024], ["Si", 0.6581, 0.8286, 0.6019], ["Si", 0.4951, 0.9971, 0.6019], ["Si", 0.6606, 0.3309, 0.6017], ["Si", 0.8274, 0.6622, 0.6035], ["Si", 0.8289, 0.1638, 0.6019], ["C", 0.1617, 0.6609, 0.5883], ["C", 0.331, 0.9981, 0.5879], ["C", 0.1621, 0.1605, 0.5892], ["C", 0.3285, 0.4958, 0.5881], ["C", 0.495, 0.8311, 0.5881], ["C", 0.4946, 0.3299, 0.5886], ["C", 0.6608, 0.6629, 0.5892], ["C", 0.8262, 0.9965, 0.5884], ["C", 0.6625, 0.1643, 0.5888], ["C", 0.8285, 0.4963, 0.5886], ["C", 0.9947, 0.8301, 0.5883], ["C", 0.9941, 0.3281, 0.5879], ["Si", 0.1656, 0.6651, 0.5468], ["Si", 0.3331, 1.0, 0.5466], ["Si", 0.1661, 0.1653, 0.5472], ["Si", 0.3325, 0.4993, 0.5468], ["Si", 0.4989, 0.8329, 0.5466], ["Si", 0.4988, 0.3327, 0.5469], ["Si", 0.6655, 0.6658, 0.5471], ["Si", 0.8321, 0.9996, 0.5466], ["Si", 0.6662, 0.1664, 0.5468], ["Si", 0.8327, 0.4996, 0.547], ["Si", 0.9989, 0.8327, 0.5468], ["Si", 0.9989, 0.3326, 0.5467], ["C", 0.1667, 0.5, 0.5328], ["C", 0.3333, 0.8333, 0.5328], ["C", 0.1667, 1.0, 0.5328], ["C", 0.3333, 0.3333, 0.5328], ["C", 0.5, 0.6667, 0.5328], ["C", 0.5, 0.1667, 0.5328], ["C", 0.6667, 0.5, 0.5328], ["C", 0.8333, 0.8333, 0.5328], ["C", 0.6667, 1.0, 0.5328], ["C", 0.8333, 0.3333, 0.5328], ["C", 0.0, 0.6667, 0.5328], ["C", 0.0, 0.1667, 0.5328], ["Si", 0.1667, 0.5, 0.4913], ["Si", 0.3333, 0.8333, 0.4913], ["Si", 0.1667, 1.0, 0.4913], ["Si", 0.3333, 0.3333, 0.4913], ["Si", 0.5, 0.6667, 0.4913], ["Si", 0.5, 0.1667, 0.4913], ["Si", 0.6667, 0.5, 0.4913], ["Si", 0.8333, 0.8333, 0.4913], ["Si", 0.6667, 1.0, 0.4913], ["Si", 0.8333, 0.3333, 0.4913], ["Si", 0.0, 0.6667, 0.4913], ["Si", 0.0, 0.1667, 0.4913], ["C", 0.1667, 0.6667, 0.4774], ["C", 0.3333, 0.0, 0.4774], ["C", 0.1667, 0.1667, 0.4774], ["C", 0.3333, 0.5, 0.4774], ["C", 0.5, 0.8333, 0.4774], ["C", 0.5, 0.3333, 0.4774], ["C", 0.6667, 0.6667, 0.4774], ["C", 0.8333, 0.0, 0.4774], ["C", 0.6667, 0.1667, 0.4774], ["C", 0.8333, 0.5, 0.4774], ["C", 0.0, 0.8333, 0.4774], ["C", 0.0, 0.3333, 0.4774], ["Si", 0.1667, 0.6667, 0.4359], ["Si", 0.3333, 0.0, 0.4359], ["Si", 0.1667, 0.1667, 0.4359], ["Si", 0.3333, 0.5, 0.4359], ["Si", 0.5, 0.8333, 0.4359], ["Si", 0.5, 0.3333, 0.4359], ["Si", 0.6667, 0.6667, 0.4359], ["Si", 0.8333, 0.0, 0.4359], ["Si", 0.6667, 0.1667, 0.4359], ["Si", 0.8333, 0.5, 0.4359], ["Si", 0.0, 0.8333, 0.4359], ["Si", 0.0, 0.3333, 0.4359], ["C", 1.0, 0.5, 0.4223], ["C", 0.1667, 0.8333, 0.4223], ["C", 0.0, 0.0, 0.4223], ["C", 0.1667, 0.3333, 0.4223], ["C", 0.3333, 0.6667, 0.4223], ["C", 0.3333, 0.1667, 0.4223], ["C", 0.5, 0.5, 0.4223], ["C", 0.6667, 0.8333, 0.4223], ["C", 0.5, 1.0, 0.4223], ["C", 0.6667, 0.3333, 0.4223], ["C", 0.8333, 0.6667, 0.4223], ["C", 0.8333, 0.1667, 0.4223], ["Si", 1.0, 0.5, 0.3807], ["Si", 0.1667, 0.8333, 0.3807], ["Si", 0.0, 0.0, 0.3807], ["Si", 0.1667, 0.3333, 0.3807], ["Si", 0.3333, 0.6667, 0.3807], ["Si", 0.3333, 0.1667, 0.3807], ["Si", 0.5, 0.5, 0.3807], ["Si", 0.6667, 0.8333, 0.3807], ["Si", 0.5, 1.0, 0.3807], ["Si", 0.6667, 0.3333, 0.3807], ["Si", 0.8333, 0.6667, 0.3807], ["Si", 0.8333, 0.1667, 0.3807], ["C", 0.1667, 0.6667, 0.3668], ["C", 0.3333, 0.0, 0.3668], ["C", 0.1667, 0.1667, 0.3668], ["C", 0.3333, 0.5, 0.3668], ["C", 0.5, 0.8333, 0.3668], ["C", 0.5, 0.3333, 0.3668], ["C", 0.6667, 0.6667, 0.3668], ["C", 0.8333, 0.0, 0.3668], ["C", 0.6667, 0.1667, 0.3668], ["C", 0.8333, 0.5, 0.3668], ["C", 0.0, 0.8333, 0.3668], ["C", 0.0, 0.3333, 0.3668], ["H", 0.1667, 0.6667, 0.3433], ["H", 0.3333, 0.0, 0.3433], ["H", 0.1667, 0.1667, 0.3433], ["H", 0.3333, 0.5, 0.3433], ["H", 0.5, 0.8333, 0.3433], ["H", 0.5, 0.3333, 0.3433], ["H", 0.6667, 0.6667, 0.3433], ["H", 0.8333, 0.0, 0.3433], ["H", 0.6667, 0.1667, 0.3433], ["H", 0.8333, 0.5, 0.3433], ["H", 0.0, 0.8333, 0.3433], ["H", 0.0, 0.3333, 0.3433], ["Si", 0.0113, 0.5067, 0.0004], ["Si", 0.1699, 0.8357, 0.9999], ["Si", 0.9998, 0.9988, 0.0011], ["Si", 0.1717, 0.3372, 0.0004], ["Si", 0.3404, 0.6712, 0.9988], ["Si", 0.3375, 0.1659, 0.9979], ["Si", 0.5057, 0.5033, 0.9995], ["Si", 0.6703, 0.8379, 0.9992], ["Si", 0.5067, 0.0033, 0.9974], ["Si", 0.6754, 0.3371, 0.9993], ["Si", 0.8363, 0.6739, 0.0027], ["Si", 0.8382, 0.1698, 0.9992], ["C", 0.1739, 0.6714, 0.0141], ["C", 0.3389, 0.0027, 0.0123], ["C", 0.1708, 0.1681, 0.0128], ["C", 0.3381, 0.5027, 0.0136], ["C", 0.5046, 0.8374, 0.013], ["C", 0.5049, 0.3339, 0.0119], ["C", 0.6686, 0.6706, 0.0141], ["C", 0.8359, 0.0031, 0.0138], ["C", 0.6715, 0.1695, 0.0128], ["C", 0.84, 0.5051, 0.0136], ["C", 0.0046, 0.8368, 0.0148], ["C", 0.0042, 0.3362, 0.0135], ["Si", 0.1682, 0.6675, 0.0553], ["Si", 0.3348, 0.0006, 0.0545], ["Si", 0.1677, 0.1668, 0.055], ["Si", 0.3341, 0.5007, 0.0551], ["Si", 0.5006, 0.8341, 0.0547], ["Si", 0.5005, 0.3327, 0.0545], ["Si", 0.6663, 0.6675, 0.0554], ["Si", 0.8332, 0.0004, 0.0552], ["Si", 0.6671, 0.1666, 0.0547], ["Si", 0.8346, 0.5006, 0.0553], ["Si", 0.001, 0.8341, 0.0558], ["Si", 0.0005, 0.3337, 0.0552], ["C", 0.1667, 0.5, 0.069], ["C", 0.3333, 0.8333, 0.069], ["C", 0.1667, 1.0, 0.069], ["C", 0.3333, 0.3333, 0.069], ["C", 0.5, 0.6667, 0.069], ["C", 0.5, 0.1667, 0.069], ["C", 0.6667, 0.5, 0.069], ["C", 0.8333, 0.8333, 0.069], ["C", 0.6667, 1.0, 0.069], ["C", 0.8333, 0.3333, 0.069], ["C", 0.0, 0.6667, 0.069], ["C", 0.0, 0.1667, 0.069], ["Si", 0.1667, 0.5, 0.1106], ["Si", 0.3333, 0.8333, 0.1106], ["Si", 0.1667, 1.0, 0.1106], ["Si", 0.3333, 0.3333, 0.1106], ["Si", 0.5, 0.6667, 0.1106], ["Si", 0.5, 0.1667, 0.1106], ["Si", 0.6667, 0.5, 0.1106], ["Si", 0.8333, 0.8333, 0.1106], ["Si", 0.6667, 1.0, 0.1106], ["Si", 0.8333, 0.3333, 0.1106], ["Si", 0.0, 0.6667, 0.1106], ["Si", 0.0, 0.1667, 0.1106], ["C", 0.1667, 0.6667, 0.1244], ["C", 0.3333, 0.0, 0.1244], ["C", 0.1667, 0.1667, 0.1244], ["C", 0.3333, 0.5, 0.1244], ["C", 0.5, 0.8333, 0.1244], ["C", 0.5, 0.3333, 0.1244], ["C", 0.6667, 0.6667, 0.1244], ["C", 0.8333, 0.0, 0.1244], ["C", 0.6667, 0.1667, 0.1244], ["C", 0.8333, 0.5, 0.1244], ["C", 0.0, 0.8333, 0.1244], ["C", 0.0, 0.3333, 0.1244], ["Si", 0.1667, 0.6667, 0.1659], ["Si", 0.3333, 0.0, 0.1659], ["Si", 0.1667, 0.1667, 0.1659], ["Si", 0.3333, 0.5, 0.1659], ["Si", 0.5, 0.8333, 0.1659], ["Si", 0.5, 0.3333, 0.1659], ["Si", 0.6667, 0.6667, 0.1659], ["Si", 0.8333, 0.0, 0.1659], ["Si", 0.6667, 0.1667, 0.1659], ["Si", 0.8333, 0.5, 0.1659], ["Si", 0.0, 0.8333, 0.1659], ["Si", 0.0, 0.3333, 0.1659], ["C", 1.0, 0.5, 0.1796], ["C", 0.1667, 0.8333, 0.1796], ["C", 0.0, 0.0, 0.1796], ["C", 0.1667, 0.3333, 0.1796], ["C", 0.3333, 0.6667, 0.1796], ["C", 0.3333, 0.1667, 0.1796], ["C", 0.5, 0.5, 0.1796], ["C", 0.6667, 0.8333, 0.1796], ["C", 0.5, 1.0, 0.1796], ["C", 0.6667, 0.3333, 0.1796], ["C", 0.8333, 0.6667, 0.1796], ["C", 0.8333, 0.1667, 0.1796], ["Si", 1.0, 0.5, 0.2212], ["Si", 0.1667, 0.8333, 0.2212], ["Si", 0.0, 0.0, 0.2212], ["Si", 0.1667, 0.3333, 0.2212], ["Si", 0.3333, 0.6667, 0.2212], ["Si", 0.3333, 0.1667, 0.2212], ["Si", 0.5, 0.5, 0.2212], ["Si", 0.6667, 0.8333, 0.2212], ["Si", 0.5, 1.0, 0.2212], ["Si", 0.6667, 0.3333, 0.2212], ["Si", 0.8333, 0.6667, 0.2212], ["Si", 0.8333, 0.1667, 0.2212], ["C", 0.1667, 0.6667, 0.235], ["C", 0.3333, 0.0, 0.235], ["C", 0.1667, 0.1667, 0.235], ["C", 0.3333, 0.5, 0.235], ["C", 0.5, 0.8333, 0.235], ["C", 0.5, 0.3333, 0.235], ["C", 0.6667, 0.6667, 0.235], ["C", 0.8333, 0.0, 0.235], ["C", 0.6667, 0.1667, 0.235], ["C", 0.8333, 0.5, 0.235], ["C", 0.0, 0.8333, 0.235], ["C", 0.0, 0.3333, 0.235], ["H", 0.1667, 0.6667, 0.2585], ["H", 0.3333, 0.0, 0.2585], ["H", 0.1667, 0.1667, 0.2585], ["H", 0.3333, 0.5, 0.2585], ["H", 0.5, 0.8333, 0.2585], ["H", 0.5, 0.3333, 0.2585], ["H", 0.6667, 0.6667, 0.2585], ["H", 0.8333, 0.0, 0.2585], ["H", 0.6667, 0.1667, 0.2585], ["H", 0.8333, 0.5, 0.2585], ["H", 0.0, 0.8333, 0.2585], ["H", 0.0, 0.3333, 0.2585], ["O", 0.8554, 0.8374, 0.7814], ["N", 0.4138, 0.1033, 0.8802], ["O", 0.1783, 0.5075, 0.6867], ["O", 0.8067, 0.0567, 0.7569], ["Ga", 0.3007, 0.9857, 0.665], ["O", 0.6412, 0.1148, 0.7323], ["N", 0.9461, 0.1192, 0.8573], ["O", 0.6871, 0.2203, 0.7916], ["Ga", 0.379, 0.8992, 0.8803], ["O", 0.4981, 0.0013, 0.6388], ["N", 0.8312, 0.523, 0.911], ["O", 0.0934, 0.7739, 0.7941], ["O", 0.6833, 0.8512, 0.9631], ["Sc", 0.6592, 0.99, 0.9333], ["Ga", 0.4441, 0.4686, 0.8372], ["Ga", 0.9272, 0.7178, 0.7703], ["Ga", 0.6267, 0.045, 0.772], ["Ga", 0.0006, 0.8213, 0.655], ["Ga", 0.7835, 0.065, 0.7163], ["Ga", 0.2035, 0.3272, 0.8894], ["Ga", 0.0204, 0.6448, 0.7234], ["N", 0.7663, 0.7797, 0.8395], ["Ga", 0.478, 0.8253, 0.6644], ["Sc", 0.6456, 0.1719, 0.6673], ["Ga", 0.8398, 0.5094, 0.6603], ["O", 0.622, 0.523, 0.699], ["O", 0.1253, 0.9673, 0.6821], ["N", 0.8587, 0.5479, 0.7485], ["Ga", 0.5814, 0.3292, 0.7915], ["N", 0.8177, 0.8908, 0.7019], ["Ga", 0.0037, 0.3251, 0.6591], ["Sc", 0.633, 0.7307, 0.7963], ["N", 0.1046, 0.9675, 0.8491], ["Ga", 0.5816, 0.261, 0.8578], ["O", 0.4537, 0.1433, 0.6906], ["Ga", 0.1649, 0.5035, 0.7722], ["O", 0.1615, 0.8267, 0.9643], ["O", 0.9751, 0.8344, 0.9059], ["O", 0.5242, 0.0102, 0.9616], ["Ga", 0.1449, 0.1545, 0.9488], ["O", 0.505, 0.5085, 0.9639], ["O", 0.9613, 0.9738, 0.6383], ["Ga", 0.3012, 0.6086, 0.7177], ["O", 0.4054, 0.9844, 0.7621], ["O", 0.5026, 0.4739, 0.7971], ["Ga", 0.0057, 0.3396, 0.9445], ["O", 0.5298, 0.3344, 0.9195], ["N", 0.154, 0.3246, 0.6392], ["N", 0.5236, 0.3171, 0.75], ["O", 0.7488, 0.3655, 0.691], ["O", 0.4609, 0.2112, 0.8237], ["O", 0.3696, 0.4754, 0.907], ["O", 0.0378, 0.107, 0.8024], ["Ga", 0.6995, 0.4407, 0.7252], ["Ga", 0.8404, 0.3514, 0.8145], ["N", 0.8303, 0.6611, 0.6412], ["Ga", 0.8712, 0.547, 0.9508], ["O", 0.7692, 0.2764, 0.8529], ["O", 0.7649, 0.4786, 0.811], ["O", 0.7231, 0.1803, 0.9096], ["Ga", 0.9984, 0.6802, 0.894], ["Ga", 0.935, 0.9562, 0.8314], ["O", 0.835, 0.6819, 0.9664], ["N", 0.1805, 0.1551, 0.9085], ["N", 0.0229, 0.5148, 0.961], ["O", 0.317, 0.1551, 0.961], ["Ga", 0.6169, 0.7731, 0.87], ["Ga", 0.2505, 0.8029, 0.769], ["O", 0.3117, 0.3469, 0.6902], ["Sc", 0.473, 0.342, 0.6702], ["Ga", 0.0786, 0.2571, 0.8285], ["O", 0.6547, 0.6978, 0.9045], ["Ga", 0.8053, 0.96, 0.6612], ["N", 0.1767, 0.6441, 0.742], ["Ga", 0.7755, 0.6022, 0.8436], ["Ga", 0.0121, 0.9383, 0.7133], ["O", 0.6651, 0.0016, 0.6818], ["Ga", 0.4033, 0.7638, 0.8234], ["Ga", 0.5643, 0.502, 0.9001], ["O", 0.0847, 0.108, 0.7363], ["O", 0.5796, 0.8874, 0.7972], ["Ga", 0.8558, 0.1946, 0.8811], ["N", 0.5946, 0.4545, 0.8611], ["O", 0.6563, 0.3305, 0.6385], ["O", 0.5864, 0.6491, 0.7512], ["O", 0.0028, 0.6581, 0.6846], ["N", 0.3112, 0.843, 0.8428], ["N", 0.4822, 0.6602, 0.84], ["N", 0.1685, 0.8311, 0.6383], ["Ga", 0.2031, 0.7026, 0.9446], ["O", 0.8279, 0.1615, 0.6395], ["O", 0.1977, 0.7482, 0.9051], ["Ga", 0.0136, 0.0077, 0.8874], ["O", 0.5443, 0.8865, 0.8913], ["O", 0.7086, 0.3591, 0.9633], ["O", 0.3465, 0.1599, 0.6397], ["O", 0.4786, 0.7001, 0.6975], ["O", 0.8482, 0.1764, 0.9626], ["O", 0.9948, 0.9919, 0.9648], ["Ga", 0.9558, 0.0324, 0.7676], ["Ga", 0.4443, 0.4496, 0.7556], ["N", 0.3357, 0.664, 0.6403], ["N", 0.1708, 0.336, 0.9612], ["Ga", 0.6459, 0.7016, 0.7114], ["O", 0.6476, 0.8344, 0.6386], ["O", 0.3249, 0.8355, 0.6845], ["N", 0.2586, 0.3116, 0.8489], ["O", 0.4749, 0.4802, 0.639], ["O", 0.843, 0.9954, 0.9114], ["O", 0.0561, 0.8324, 0.739], ["Ga", 0.3604, 0.1612, 0.9155], ["Ga", 0.3065, 0.4828, 0.6575], ["Sc", 0.8217, 0.8212, 0.9344], ["Ga", 0.4737, 0.1284, 0.7321], ["Ga", 0.6991, 0.3288, 0.9211], ["Ga", 0.2897, 0.1325, 0.8476], ["O", 0.0292, 0.3816, 0.8053], ["O", 0.9634, 0.2211, 0.6971], ["Ga", 0.3524, 0.5114, 0.9465], ["Ga", 0.1666, 0.6656, 0.6598], ["Ga", 0.1523, 0.2867, 0.7151], ["N", 0.342, 0.6688, 0.9608], ["Ga", 0.1279, 0.8099, 0.8346], ["N", 0.2601, 0.4344, 0.7453], ["N", 0.9888, 0.4838, 0.6415], ["O", 0.0334, 0.3325, 0.9032], ["O", 0.9675, 0.6503, 0.8537], ["O", 0.2963, 0.6721, 0.791]]}, "definitions": "The barrier for holes is the channel's valence edge less the insulator's, and that for electrons is the insulator's conduction edge less the channel's. By our own rule, the glass's valence edge passes over one filled level for every 20 anions, which in oxides usually puts it 0.2 to 0.7 eV under the highest, and with nitrogen can put it further. Its conduction edge passes over up to as many empty levels that are spread over fewer than ten atoms.", "run_times": ["r²SCAN and HSE06 on the channel's crystal (8 atoms): 8 s on 16 vCPUs (Intel Xeon).", "melt, quench and vibrations of the glass with PET-MAD, 6 runs (129 atoms): 952 to 2,418 s each on 4 vCPUs (AMD EPYC, Intel Xeon).", "r²SCAN relaxation of the glass in the DFT code, 6 runs (129 atoms): 241 to 746 s each on 16 vCPUs (AMD EPYC, Intel Xeon).", "levels of the glass in the DFT code, once with HSE06 and twice with dielectric-dependent PBE0, 6 runs (129 atoms): 669 to 1,073 s each on 16 vCPUs (AMD EPYC, Intel Xeon).", "melt and quench of the insulator on the channel with PET-MAD, 10 runs (296 atoms): 931 to 2,031 s each on 16 vCPUs (AMD EPYC, Intel Xeon).", "r²SCAN relaxation of the stack in the DFT code, 10 runs (392 atoms): 174 to 614 s each on 16 vCPUs (AMD EPYC, Intel Xeon)."]}